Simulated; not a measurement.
{"formula": "MoSeS", "space_group": "P-3m1", "property": "point defect", "of": {"defect": "Mo vacancy"}, "method": {"name": "r²SCAN+rVV10 supercell at one k-point, searched from several starting structures in PBEsol, corrected for its size, and set against HSE06's band edges", "program": "VASP 6.6.1, with our DFT code for the band edges and the permittivity, and pydefect 0.10.1 for the correction", "known_error": "This sort of defect wasn't checked systematically, but donors' levels deeper than 0.1 eV were 0.4 eV from measured ones on average, and anion vacancies' 0.6 eV; formation energies were 0.5 eV off for Schottky and Frenkel pairs, nearly all in halides, and a like calculation of neutral oxygen vacancies was 0.8 eV off."}, "notes": ["Charges from +2 to −4 were calculated, in a supercell of 54 atoms whose images lie 9.7 Å apart. There, at one mean-value k-point, away from Γ, VASP relaxed 48 defect structures with PBEsol, and then, with r²SCAN+rVV10, the best at each charge that the defect held. A relaxation stops, often at its first step in the second functional, once it is predicted to gain under 4 meV more in the first or 8 meV in the second, and that gain is counted. One that runs out of steps may have up to 50 meV left. The size correction (after Kumagai and Oba) uses a static permittivity of 6.1 to 15.8 by axis."], "caution": "Some of these results are doubtful; see the notes after them.", "structure": {"cell": {"a": 3.241, "c": 12.871}, "sites": [["Mo", "2c", 0, 0, 0.2375], ["Se", "2d", "1/3", "2/3", 0.3688], ["S", "2d", "1/3", "2/3", 0.1193]], "relaxed_in": "r²SCAN+rVV10", "starting_structure": "a calculated one from the Materials Project"}, "values": {"host_band_gap_eV": 1.29, "stable_charges": [1, 0, -1, -2, -3], "further_charges_may_be_stable": true, "transition_levels": [{"charges": "+1/0", "above_valence_band_eV": 0.04, "below_conduction_band_eV": 1.25}, {"charges": "0/-1", "above_valence_band_eV": 0.37, "below_conduction_band_eV": 0.92}, {"charges": "-1/-2", "above_valence_band_eV": 0.81, "below_conduction_band_eV": 0.48}, {"charges": "-2/-3", "above_valence_band_eV": 1.16, "below_conduction_band_eV": 0.13}], "formation_energy_with_fermi_level_at_valence_band_top_eV": {"+1": 4.01, "0": 4.05, "-1": 4.42, "-2": 5.24, "-3": 6.4}, "formation_energy_with_fermi_level_in_mid_gap_eV": 3.78, "growth_for_these_energies": {"favours_the_defect": "most", "chemical_potentials_from_elements_at_0_K_eV": {"Mo": -2.27}, "in_equilibrium_with": ["the phases into which the crystal would decompose, in its place", "elemental Se", "solid MoS₂ from the Materials Project", "solid Mo₃Se₄S₂ from our own calculations"]}, "opposite_growth": {"chemical_potentials_from_elements_at_0_K_eV": {"Mo": 0.0}, "in_equilibrium_with": ["the phases into which the crystal would decompose, in its place", "elemental Mo"], "adds_to_formation_energy_eV": 2.27}, "capture_of_a_carrier": {"charge_before": -2, "captures": "hole", "zero_phonon_line_eV": 0.81, "relaxation_energy_eV": 0.1, "mean_phonon_energy_meV": 17, "huang_rhys_factor": 5.8, "classical_barrier_to_nonradiative_capture_eV": 1.26, "emission_peak_if_radiative_eV": 0.71, "emission_width_at_300_K_eV": 0.17}}, "ground_state": {"method": "r²SCAN+rVV10", "program": "our DFT code", "energy_above_hull_meV_per_atom": 16, "magnetic_order": "none"}, "notes_on_the_results": {"notes": ["Aligned by the mean electrostatic potential, HSE06's valence-band top lies 0.25 eV below r²SCAN+rVV10's, and its conduction-band bottom 0.19 eV above r²SCAN+rVV10's, whose gap is 0.86 eV with the supercell's settings. Unless it is said below, a deep level stays put while those edges move, so its depth changes by that edge's shift.", "At a charge of −3, with three unpaired electrons and 80% of the atoms' spin on six Mo, its 3 nearest S (at first 2.41 Å away) move by up to 0.1 Å outwards and 0.2 Å inwards, and its 3 nearest Se (at first 2.52 Å away) move about 0.05 Å outwards. At a charge of −2, with two unpaired electrons and 60% of the atoms' spin on three Mo, its 3 nearest S (at first 2.41 Å away) move by up to 0.2 Å outwards and 0.3 Å inwards, and its 3 nearest Se (at first 2.52 Å away) move by up to 0.1 Å outwards and 0.1 Å inwards. At a charge of −1, with three unpaired electrons and 67% of the atoms' spin on three Mo, one Se and one S, its 3 nearest S (at first 2.41 Å away) move by up to 0.1 Å outwards and 0.2 Å inwards, and its 3 nearest Se (at first 2.52 Å away) move about 0.05 Å inwards. At a charge of 0, with two unpaired electrons and 52% of the atoms' spin on one Mo, one S and one Se, its 3 nearest S (at first 2.41 Å away) move about 0.05 Å outwards, and its 3 nearest Se (at first 2.52 Å away) move by up to 0.1 Å outwards and 0.3 Å inwards. At a charge of +1, with one unpaired electron and 54% of the atoms' spin on two S and one Se, its 3 nearest S (at first 2.41 Å away) move about 0.1 Å outwards, and its 3 nearest Se (at first 2.52 Å away) move by up to 0.1 Å outwards and 0.4 Å inwards.", "These energies put the crystal 16 meV per atom above its competing phases of other formulas, which is within the functional's error, so it is taken as level with them, which narrows the chemical potentials' range or fixes them.", "At a charge of −2 the defect can capture a hole from the valence-band top, which frees 0.81 eV. The atoms then move, by 2.9 amu^½ Å in mass-weighted distance, and give 0.10 eV to phonons, so the emission peaks at 0.71 eV. By the forces that set off that motion, the phonons' mean energy is 17 meV, and so the Huang–Rhys factor is 5.8. That makes the band 0.10 eV wide at half its height in the cold, and 0.17 eV at 300 K. The two states' parabolas cross 1.3 eV up, which is the classical barrier to capture without light. Any error in HSE06's gap passes into these energies. Stiff modes rule the phonons' mean energy, so the Huang–Rhys factor is a lower bound. In our tests in GaN, this method's emission peaks were 0.15 to 0.9 eV too low.", "At a charge of −2 or above, the vacancy's holes can bond the anions around it in many ways. So further starting structures brought those anions together, or moved one towards the empty site. The most promising new structures, if any, were also relaxed in r²SCAN+rVV10, and count where it finds them clearly lower. A still lower one isn't ruled out. The spin isn't settled, since with three unpaired electrons the charge of +1 lies only about 0.08 eV higher than with one; and with no unpaired electrons the charge of 0 lies only about 0.01 eV higher than with two; and with one unpaired electron the charge of −1 lies only about 0.03 eV higher than with three; and with no unpaired electrons the charge of −2 lies only about 0.03 eV higher than with two; and with one unpaired electron the charge of −3 lies only about 0.03 eV higher than with three. That near the conduction-band bottom, and at so high a charge, (−2/−3) may not lie in the gap at all, given the error of the correction for the cell's size. Not every starting structure settled in the search for a distortion that traps a hole at a charge of −4, so a lower state at a charge of −3 may have been missed.", "The closed shell at a charge of −4 didn't come out stable, but may be, since in r²SCAN the size correction and the valence-band top's move to HSE06's come to over two thirds of its level's height.", "These numbers aren't settled, and are only for information. With the Fermi level at the valence-band top, the formation energy came out at 7.76 eV at a charge of −4.", "With the Fermi level at the valence-band top, the formation energy is 5.24 eV at a charge of +2. By these runs that charge is never stable, and in a larger cell the defect may not keep it.", "The size correction reaches 1.7 eV, so the energy at a charge of −3 is less sure. The level (+1/0) lies inside r²SCAN's own valence band, and would leave the gap if it moved with that edge to HSE06's. The level (−2/−3) lies inside r²SCAN's own conduction band, and would leave the gap if it moved with that edge to HSE06's. The level (+1/0) lies so near the valence-band top that the charge +1 may not be stable. Each charge's spin was chosen at a k-point that splits degenerate levels, and in PBEsol unless another came close there, so a higher one may be the true one.", "The remaining notes are on the crystal's structure and ground state.", "At its size, the gap in r²SCAN+rVV10 is typically 20 to 40% too narrow, by our tests, and can be under half the real one."]}, "run_times": {"this_property": ["Our DFT code, r²SCAN single point, 2 runs (6 atoms): 4 s (98 k-points) and 16 s (432 k-points) on 4 vCPUs.", "Our DFT code, r²SCAN single point with band energies, 4 runs (6 atoms, 225 k-points): from 3 s (bands at 21 k-points) to 8 s (bands at 31 k-points) on 4 vCPUs, summing to 25 s.", "Our DFT code, HSE06 single point with band energies (6 atoms, 225 k-points, bands at 3 k-points): 1.7 min on 16 vCPUs (Intel Xeon).", "Our DFT code, HSE06 single point (6 atoms, 225 k-points): 18 s on 16 vCPUs (AMD EPYC).", "Our DFT code, r²SCAN DFPT Γ-point phonons, permittivity and Born charges with their ground state (6 atoms, 225 k-points, further k-points of its own for the field's response): 49 s on 4 vCPUs (Intel Xeon 6975P-C).", "pydefect, finite-size charge corrections, 51 runs: 1 to 3 s each on 4 vCPUs, summing to 1.7 min.", "Its runs, timed or not, include those on the perfect crystal, and any on an element, but not those behind its hull of competing phases."]}}